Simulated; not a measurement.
{"formula": "Au2SnP2", "space_group": "Cmcm", "property": "relaxed structure and formation energy", "method": {"name": "r²SCAN", "program": "dft", "known_error": "On compounds other than oxides and halides in our tests, it missed measured formation enthalpies by 0.06 eV per atom and volumes by 1.6% on average. Its competing phases and elements may have used any of our builds. Put on one zero, their energies agreed within 0.13 meV per atom in nine of ten, but about one magnetic run in fifty ended in another state."}, "notes": ["A learned potential took the relaxation's first steps, and DFT finished it. No distortion of lower symmetry was looked for, except any that an order of spins or orbitals brings, so the crystal may be unstable against one.", "The values with spin–orbit coupling rest on a further run, with no atom moved. All the others leave it out.", "The hull is built from a list of measured and predicted phases of these elements, in the same method. Most of those were relaxed by a learned potential and then loosely by DFT, which in a few left the potential's cell as it was.", "In our tests the cohesive energies of 22 transition metals missed by 0.4 eV per atom on average, and a compound carries its elements' errors in proportion.", "The states at the Fermi level are averaged over about 0.1 eV.", "A label such as Au1 counts that element's sites, in the structure's order.", "The formation energy is relative to fcc Au, grey Sn and black P (measured enthalpies usually start from red P or else from white P, which lies higher).", "Our list of phases has no other structure of this formula, so none was compared.", "r²SCAN puts grey tin, the reference for Sn, about 0.1 eV per atom too far below white tin, the metal (against the real difference in Mehl et al., arXiv:2010.07168). So a metal's formation energy can be about 0.1 eV too high for each Sn atom, as our fit to measured intermetallics also finds, with a wide scatter. That changes its energy above the hull only where elemental Sn is a competing phase."], "values": {"formation_energy_eV_per_atom": -0.133, "energy_above_hull_meV_per_atom": 16, "cohesive_energy_eV_per_atom": 3.51, "band_gap_eV": 0.0, "states_at_fermi_level_per_eV_per_atom": 0.34, "unenhanced_sommerfeld_coefficient_mJ_per_K2_per_mol_of_atoms": 0.8, "density_g_per_cm3": 9.25, "volume_Å3_per_atom": 20.64, "magnetic_order": "none", "formation_energy_with_spin_orbit_eV_per_atom": -0.14, "band_gap_with_spin_orbit_eV": 0.0, "states_at_fermi_level_with_spin_orbit_per_eV_per_atom": 0.34, "dimensions_of_bonding": 3, "is_polar": false, "nearest_neighbours_Å": {"P–P": 2.19, "Au–P": 2.33, "Au–Sn": 2.83}, "neighbours": {"Au1": "2 P at 2.35 Å (180° apart), 2 Au at 3.23 Å and 4 Sn at 3.25 Å", "Au2": "2 P at 2.33 Å (166° apart), 3 Sn (1 at 2.83 and 2 at 3.28 Å) and 2 Au at 3.23 Å", "Sn": "7 Au (1 at 2.83, 4 at 3.25 and 2 at 3.28 Å) and 2 Sn at 3.23 Å", "P": "2 P at 2.19 Å and 2 Au at 2.33 and 2.35 Å"}, "lowest_mixture_of_other_formulas": [{"formula": "Au2P3", "space_group": "C2/m", "share_of_atoms": 0.667, "formation_energy_eV_per_atom": -0.166, "structure_is_from": "the Materials Project"}, {"formula": "Au2Sn3", "space_group": "Pnma", "share_of_atoms": 0.333, "formation_energy_eV_per_atom": -0.115, "structure_is_from": "our own calculations"}], "energy_above_that_mixture_meV_per_atom": 16}, "structure": {"cell": {"a": 3.229, "b": 11.375, "c": 11.239}, "sites": [["Au", "4a", 0, 0, 0], ["Au", "4c", 0, 0.2271, 0.25], ["Sn", "4c", 0, 0.4758, 0.25], ["P", "8f", 0, 0.2018, 0.0441]], "relaxed_in": "r²SCAN", "before_relaxation": {"source": "a calculated one from the Alexandria database", "space_group": "Cmcm", "cell": {"a": 3.249, "b": 11.466, "c": 11.303}, "sites": [["Au", "4a", 0, 0, 0], ["Au", "4c", 0, 0.228, 0.25], ["Sn", "4c", 0, 0.4778, 0.25], ["P", "8f", 0, 0.2021, 0.0442]]}}, "notes_on_the_results": {"notes": ["The relaxed crystal is itself among the listed phases, one built by analogy with a form of Au₂PbP₂.", "No lower state came from starting with parallel or opposed spins."]}, "run_times": {"relaxation_and_ground_state": ["The learned potential PET-MAD, first guess at the structure, which DFT may not use (10 atoms): 16 s on 4 vCPUs (AMD EPYC).", "r²SCAN single point, 8 runs (10 atoms): from 10 s (180 k-points, light settings) to 28 s (180 k-points, spin-polarised, light settings) on 4 vCPUs (AMD EPYC), summing to 2.4 min.", "r²SCAN single point, 4 runs (20 atoms, 96 k-points, spin-polarised, light settings): 12 to 16 s each on 16 vCPUs (AMD EPYC), summing to 59 s.", "r²SCAN relaxation, 2 runs (10 atoms, 5 steps): 8 s (192 k-points) and 14 s (450 k-points) on 16 vCPUs (AMD EPYC).", "r²SCAN single point with band energies (10 atoms, 240 k-points, bands at 206 k-points): 14 s on 16 vCPUs (AMD EPYC).", "r²SCAN single point with density of states (10 atoms, 96 k-points, 768-point k-mesh for the density of states): 10 s on 16 vCPUs (AMD EPYC).", "r²SCAN+SOC single point with density of states (10 atoms, 96 k-points, 768-point k-mesh for the density of states): 22 s on 16 vCPUs (AMD EPYC).", "Together these used 44 vCPU-minutes."]}}